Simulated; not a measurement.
{"formula": "Zr2PtCu", "space_group": "P2_1/m", "property": "Bader charges", "method": {"name": "r²SCAN, with Bader's analysis of the density", "program": "our DFT code", "known_error": "In our tests on over 100 crystals, our DFT code's and VASP's mean charges of an element differed by 0.01 e in the median, and by about 0.3 e at most, in perchlorates, where our DFT code's match a calculation with all the electrons."}, "notes": ["Sites are numbered by element in the order of the structure's list, and are given only where an element's atoms differ by 0.05 e or more.", "A Bader charge is not an oxidation state: in a salt it's usually smaller, and in an alloy it also counts how the atoms share the space.", "Our own script averages the atoms' charges, and gives any maximum of the density on a bond between two like atoms of a non-metal or metalloid to those atoms.", "Electrons between the atoms, as in an electride, count as an atom's unless the density has a maximum there.", "The values leave out spin–orbit coupling."], "values": {"mean_charges_e": {"Zr": 1.61, "Pt": -2.2, "Cu": -1.02}, "charges_of_unlike_sites_e": {"Zr1": 1.67, "Zr2": 1.55}, "mean_basin_volumes_Å3": {"Zr": 14.6, "Pt": 26.6, "Cu": 17.9}}, "structure": {"cell": {"a": 5.295, "b": 4.25, "c": 6.763, "beta": 104.84}, "sites": [["Zr", "2e", 0.2238, 0.25, 0.4375], ["Zr", "2e", 0.2102, 0.25, 0.9375], ["Pt", "2e", 0.6705, 0.25, 0.2862], ["Cu", "2e", 0.6606, 0.25, 0.7931]], "relaxed_in": "r²SCAN", "starting_structure": "a calculated one from the Alexandria database"}, "ground_state": {"method": "r²SCAN", "program": "our DFT code", "energy_above_hull_meV_per_atom": 0, "magnetic_order": "none"}, "run_times": {"this_property": ["Our DFT code, r²SCAN single point with Bader charges (8 atoms, 616 k-points): 20 s on 16 vCPUs (AMD EPYC)."]}}